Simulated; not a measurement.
{"formula": "FePt2", "space_group": "C2/m", "property": "relaxed structure and formation energy", "method": {"name": "r²SCAN", "program": "our DFT code", "known_error": "On magnetic metals in our tests, it missed measured formation enthalpies by 0.08 eV per atom and volumes by 2% on average. Its competing phases and elements may have used any of our builds. Put on one zero, their energies agreed within 0.13 meV per atom in nine of ten, but about one magnetic run in fifty ended in another state."}, "notes": ["A learned potential took the relaxation's first steps, and DFT finished it. No distortion of lower symmetry was looked for, except any that an order of spins or orbitals brings, so the crystal may be unstable against one.", "The values with spin–orbit coupling rest on a further run, with no atom moved and the spins started along c. All the others leave it out. In our tests on six compounds, our DFT code and VASP differed by 0.01 eV per atom on average in the coupling's effect on the formation energy.", "The hull is built from a list of measured and predicted phases of these elements, in the same method. Most of those were relaxed by a learned potential and then loosely by DFT, which in a few left the potential's cell as it was.", "In our tests the cohesive energies of 22 transition metals missed by 0.4 eV per atom on average, and a compound carries its elements' errors in proportion.", "The states at the Fermi level are averaged over about 0.1 eV.", "A label such as Pt1 counts that element's sites, in the structure's order.", "The formation energy is relative to ferromagnetic bcc Fe and fcc Pt.", "r²SCAN puts the magnetic metals Cr, Fe and Co too low in energy beside many of their compounds, so one that has been made can seem unstable, most of all where that element is among its competing phases. In our tests, the formation energies of CoSb, Co₂P, Zr₂Co, HfCo₂, FeGe, FeSi and Cr₃Si lay about 0.1 to 0.2 eV per atom above measured ones, but those of Pt's alloys with Cr or Fe (CrPt₃, FePt, FePt₃ and Fe₃Pt) lay about as far below.", "r²SCAN can give a metal moments that are too large, or that the real one lacks, and can choose the wrong order."], "values": {"formation_energy_eV_per_atom": -0.268, "energy_above_hull_meV_per_atom": 43, "cohesive_energy_eV_per_atom": 5.61, "band_gap_eV": 0.0, "states_at_fermi_level_per_eV_per_atom": 0.49, "unenhanced_sommerfeld_coefficient_mJ_per_K2_per_mol_of_atoms": 1.16, "density_g_per_cm3": 16.97, "volume_Å3_per_atom": 14.55, "magnetic_order": "ferromagnetic", "kind_of_order_is_decided_in_this_method": true, "net_moment_μB_per_formula_unit": 4.03, "formation_energy_with_spin_orbit_eV_per_atom": -0.246, "band_gap_with_spin_orbit_eV": 0.0, "states_at_fermi_level_with_spin_orbit_per_eV_per_atom": 0.51, "dimensions_of_bonding": 3, "is_polar": false, "nearest_neighbours_Å": {"Fe–Pt": 2.61}, "neighbours": {"Fe": "9 Pt at 2.61 to 2.88 Å and 2 Fe at 2.78 Å", "Pt1": "5 Fe (2 at 2.61, 2 at 2.66 and 1 at 2.88 Å) and 8 Pt at 2.78 to 3.07 Å", "Pt2": "4 Fe (2 at 2.62 and 2 at 2.64 Å) and 8 Pt at 2.68 to 3.07 Å [anticuboctahedron]"}, "lowest_mixture_of_other_formulas": [{"formula": "FePt3", "space_group": "Pm-3m", "share_of_atoms": 0.667, "formation_energy_eV_per_atom": -0.297, "structure_is_from": "the Materials Project"}, {"formula": "FePt", "space_group": "P4/mmm", "share_of_atoms": 0.333, "formation_energy_eV_per_atom": -0.341, "structure_is_from": "the Materials Project"}], "energy_above_that_mixture_meV_per_atom": 43}, "structure": {"cell": {"a": 9.81, "b": 2.777, "c": 6.796, "beta": 109.45}, "sites": [["Fe", "4i", 0.0255, 0, 0.2735], ["Pt", "4i", 0.3362, 0, 0.3956], ["Pt", "4i", 0.3564, 0, 0.9551]], "relaxed_in": "r²SCAN", "before_relaxation": {"source": "a calculated one from the Alexandria database", "space_group": "C2/m", "cell": {"a": 10.192, "b": 2.749, "c": 6.594, "beta": 106.89}, "sites": [["Fe", "4i", 0.0287, 0, 0.2904], ["Pt", "4i", 0.3247, 0, 0.38], ["Pt", "4i", 0.362, 0, 0.9667]]}}, "notes_on_the_results": {"notes": ["Another structure of this formula, one from Alexandria in space group I4/mmm, lies 40 meV per atom below the crystal. That structure has a formation energy of −0.308 eV per atom and 14.4 Å³ per atom, and is listed with 3 atoms in its primitive cell. On its own mesh of k-points, that structure's gap is zero in r²SCAN."]}, "run_times": {"relaxation_and_ground_state": ["The learned potential PET-OMat, first guess at the structure, which DFT may not use (6 atoms): 8 s on 4 vCPUs (AMD EPYC).", "Our DFT code, r²SCAN single point, 7 runs: from 8 s (6 atoms, 120 k-points, spin-polarised) to 78 s (6 atoms, 576 k-points, spin-polarised, light settings) on 4 vCPUs, summing to 3.9 min.", "Our DFT code, r²SCAN single point, 15 runs (spin-polarised): from 7 s (12 atoms, 288 k-points, light settings) to 61 s (24 atoms, 144 k-points, light settings) on 16 vCPUs, summing to 5.3 min.", "Our DFT code, r²SCAN relaxation, 6 runs (spin-polarised): from 19 s (6 atoms, 972 k-points, 6 steps) to 58 s (12 atoms, 225 k-points, 8 steps) on 16 vCPUs, summing to 3.4 min.", "Our DFT code, r²SCAN single point with band energies (6 atoms, 972 k-points, bands at 614 k-points, spin-polarised): 55 s on 16 vCPUs (Intel Xeon).", "Our DFT code, r²SCAN single point with density of states (6 atoms, 225 k-points, 1,800-point k-mesh for the density of states, spin-polarised): 11 s on 16 vCPUs (AMD EPYC).", "Our DFT code, r²SCAN+SOC single point with density of states (6 atoms, 225 k-points, 1,800-point k-mesh for the density of states): 27 s on 16 vCPUs (AMD EPYC).", "Together these used 3.0 vCPU-hours."]}}